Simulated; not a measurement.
{"reaction": "Si(iBu)(NMe2)3 → SiH(NMe2)3 + Me2C=CH2", "what": "β-Hydride elimination from iBu in tris(dimethylamino)(isobutyl)silane, in the gas", "ligands": {"iBu": "isobutyl", "NMe2": "dimethylamido"}, "about": "Each species is calculated as one uncharged molecule in vacuum, in its lowest form found, whatever its form in a real solid, liquid or vapour. Molecules are chosen to fill series, and some have never been made.", "series": ["β-Hydride elimination from iBu in M(iBu)(NMe2)3, in the gas", "β-Hydride elimination from X in Si(NMe2)3X, in the gas", "β-Hydride elimination from iBu in Si(iBu)Z3, in the gas"], "method": {"program": "The DFT code, in Gaussian basis sets, with all electrons and scalar relativity (X2C).", "structures": "Shapes, conformers and spins were searched with the learned potential OrbMol-v2. The lowest few of each spin were then relaxed in PBE0-D3(BJ), which also gave the harmonic vibrations. That used x2c-TZVPPall on C and H, and the energies' basis on other atoms.", "energies": "Single points on those structures, each with a search for lower electronic states, in x2c-TZVPPall (quadruple zeta from K on) with added diffuse functions, and with no counterpoise correction. Open shells are unrestricted, and so is a singlet where that lowers it. Each species has the spin that is lowest in ωB97M-V, which is the main method. ωB97M(2) is a double hybrid.", "CCSD(T)": "On restricted Hartree–Fock orbitals, in x2c-TZVPPall, plus MP2's change on going to x2c-QZVPPall with added diffuse functions. Hf to Hg instead have cc-pwCVTZ-PP and cc-pwCVQZ-PP, with core potentials. The valence is correlated, with any shells just under it, and the rest is frozen. It isn't extrapolated to a complete basis.", "thermal_terms": "An ideal gas at 1 bar, of rigid rotors with PBE0-D3(BJ)'s unscaled harmonic vibrations. The entropy of modes under about 100 cm⁻¹ is damped by Grimme's formula. Only one conformer counts, so entropies and free energies of floppy molecules are rough. All the methods share these terms, and the spin–orbit shift.", "charges_and_bond_orders": "Intrinsic charges and spin populations come from the DFT code's own form of intrinsic atomic orbitals, and bond orders are Wiberg–Mayer indices in similar orbitals.", "spin_orbit_coupling": "Only degenerate radicals' first-order lowering is counted, from their PBE0 orbitals, or for a free atom from the DFT code's built-in PBE atom."}, "check_against_measurements": "This kind of step is unchecked, as the check had no such case. On 16 measured enthalpies of reductive elimination (of H2, CH4, SiH4 or a halogen, mostly from groups 13 and 14), ωB97M-V is off by a mean of 11 kJ/mol (3.7%), and passes the marks that were set beforehand.", "check_of_the_search": "Of 139 random reactions that were searched again, with 2.5 times the effort and other random starts, 0 of 263 species and 2 of 32 saddles came out over 4 kJ/mol lower. The largest fall in a barrier was 41 kJ/mol (13%). The reaction enthalpies moved by a mean of 0.1 kJ/mol (0.04%). That leaves out 1 whose repeat hadn't ended.", "products_less_reactants": {"enthalpy_at_298_K_kJ_per_mol": {"ωB97M-V": 110.1, "PBE0-D3(BJ)": 114.4, "r²SCAN-D4": 105.9, "ωB97M(2)": 108.3, "CCSD(T)": 105.8}, "agreement": "The 5 values agree on its sign. They span 9 kJ/mol, or 8% of ωB97M-V's.", "its_parts_kJ_per_mol": {"ωB97M-V electronic energy": 124.9, "spin–orbit shift": 0.0, "PBE0-D3(BJ) zero-point energy": -16.5, "heating to 298 K": 1.6}, "PBE0-D3(BJ)_entropy_at_298_K_J_per_mol_K": 185, "ωB97M-V_Gibbs_energy_at_1_bar_kJ_per_mol": {"298 K": 55, "500 K": 16, "700 K": -23}, "D3(BJ)_dispersion's_part_of_PBE0's_value_kJ_per_mol": 26.7}, "barrier": {"path": "One step, in the reactant's spin, in which a hydrogen moves from the ligand's β carbon to the centre, through a four-membered ring. No other mechanism was searched, and one may be faster.", "search": "It's the lowest found in 40 tries with the learned potential OrbMol-v2, refined in PBE0-D3(BJ). Only the potential's own saddle, which lies close by, was followed downhill to both sides.", "check_against_measurements": "This reaction counts as unchecked, as the check had too few cases like it. A check on 9 measured activation energies (of β-hydride elimination from alkyls of B, Al and Ga, and of the decay of SiH4, Si2H6 and GeH4) missed its marks, as only 5 gave a saddle in PBE0. With ωB97M-V added for such saddles, 9 of the same cases give one, and ωB97M-V is off by a mean of 10 kJ/mol (6.3%), and most on Si2H6, whose saddle lies under its products. Its changes between like molecules are 83% off, and too few are clear for a verdict.", "from_the_separate_reactants_to_the_saddle_without_tunnelling": {"enthalpy_at_298_K_kJ_per_mol": {"ωB97M-V": 311.7, "PBE0-D3(BJ)": 304.8, "r²SCAN-D4": 293.4, "ωB97M(2)": 314.3, "CCSD(T)": 316.3}, "agreement": "The 5 values agree on its sign. They span 23 kJ/mol, or 7% of ωB97M-V's.", "its_parts_kJ_per_mol": {"ωB97M-V electronic energy": 326.0, "spin–orbit shift": 0.0, "PBE0-D3(BJ) zero-point energy": -12.7, "heating to 298 K": -1.6}, "PBE0-D3(BJ)_entropy_at_298_K_J_per_mol_K": -13, "ωB97M-V_Gibbs_energy_at_1_bar_kJ_per_mol": {"298 K": 316, "500 K": 317, "700 K": 318}, "D3(BJ)_dispersion's_part_of_PBE0's_value_kJ_per_mol": -5.9}, "saddle_in_PBE0-D3(BJ)": {"imaginary_wavenumber_cm⁻¹": 413, "breaking": [{"bond": "C–H", "length_Å": 1.9, "order": 0.1}, {"bond": "Si–C", "length_Å": 2.206, "order": 0.34}], "forming": [{"bond": "Si–H", "length_Å": 1.575, "order": 0.55}], "moving_hydrogen's_intrinsic_charge_e": -0.26, "centre's_intrinsic_charge_e": 1.27, "atoms_Å": "Si 0.000 0.000 0.000; C -2.812 0.619 -1.532; C -2.386 -0.364 -0.500; C -3.165 -0.426 0.767; C -1.513 -1.378 -0.824; H -3.672 0.197 -2.064; H -2.016 0.794 -2.255; H -3.113 1.566 -1.087; H -1.237 0.934 0.277; H -2.603 -0.941 1.546; H -3.446 0.565 1.118; H -4.080 -0.997 0.571; H -1.184 -1.493 -1.849; H -1.447 -2.239 -0.172; C 1.270 -2.560 -0.776; N 1.277 -1.175 -0.419; C 2.621 -0.745 -0.119; H 1.607 -3.214 0.049; H 0.288 -2.911 -1.081; H 1.955 -2.751 -1.616; H 2.640 0.307 0.170; H 3.284 -0.863 -0.990; H 3.068 -1.324 0.704; C 0.134 2.611 -1.016; N 0.501 1.225 -1.145; C 1.327 1.019 -2.308; H -0.512 2.758 -0.150; H -0.405 2.976 -1.903; H 1.020 3.250 -0.895; H 1.534 -0.040 -2.443; H 0.823 1.395 -3.210; H 2.286 1.552 -2.233; C 0.818 -1.146 2.466; N 0.146 -0.097 1.741; C -0.392 0.884 2.646; H 1.160 -1.925 1.790; H 1.686 -0.768 3.024; H 0.140 -1.604 3.200; H -0.914 1.667 2.097; H -1.104 0.438 3.357; H 0.403 1.353 3.242"}}, "rates": {"method": "Transition-state theory for this one path, with no tunnelling or recrossing. It's capped where the step or its reverse would outrun the collisions of hard spheres 5 Å across. It's the forward rate alone, in the high-pressure limit, so a small molecule at a reactor's pressure can be far slower, and a surface far faster. The rates aren't checked against measurements, and an error of 10 kJ/mol changes one 8-fold at 300 °C. The methods share their entropies, whose error can be tenfold too, and isn't in the spread.", "200 °C": {"log10_of_the_rate_per_s": {"ωB97M-V": -22.0, "PBE0-D3(BJ)": -21.2, "r²SCAN-D4": -20.0, "ωB97M(2)": -22.3, "CCSD(T)": -22.5}, "spread_across_methods_in_powers_of_ten": 2.5, "in_ωB97M-V": {"set_by": "the saddle", "ΔH_kJ_per_mol": 311, "log10_of_the_prefactor_of_exp(−ΔH/RT)_per_s": 12.4}}, "300 °C": {"log10_of_the_rate_per_s": {"ωB97M-V": -15.9, "PBE0-D3(BJ)": -15.2, "r²SCAN-D4": -14.2, "ωB97M(2)": -16.1, "CCSD(T)": -16.3}, "spread_across_methods_in_powers_of_ten": 2.1, "in_ωB97M-V": {"set_by": "the saddle", "ΔH_kJ_per_mol": 311, "log10_of_the_prefactor_of_exp(−ΔH/RT)_per_s": 12.5}}, "400 °C": {"log10_of_the_rate_per_s": {"ωB97M-V": -11.5, "PBE0-D3(BJ)": -11.0, "r²SCAN-D4": -10.1, "ωB97M(2)": -11.7, "CCSD(T)": -11.9}, "spread_across_methods_in_powers_of_ten": 1.8, "in_ωB97M-V": {"set_by": "the saddle", "ΔH_kJ_per_mol": 311, "log10_of_the_prefactor_of_exp(−ΔH/RT)_per_s": 12.6}}}, "species": [{"species": "Si(iBu)(NMe2)3", "name": "tris(dimethylamino)(isobutyl)silane", "formula": "C10H27N3Si", "spin": "singlet", "starts_relaxed": {"by the learned potential": 40, "by DFT, until clearly higher": 2}, "in_PBE0-D3(BJ)": {"bonds_to_the_centre": [{"ligand": "iBu", "count": 1, "distances_Å": {"Si–C": 1.878}, "bond_order": 0.83, "relaxed_force_constant_N_per_m": 273, "ligand's_intrinsic_charge_e": -0.3}, {"ligand": "NMe2", "count": 3, "distances_Å": {"Si–N": 1.729}, "bond_order": 0.82, "relaxed_force_constant_N_per_m": 384, "ligand's_intrinsic_charge_e": -0.37}], "angles_degrees": {"C–Si–N": [107, 117], "N–Si–N": [104, 105, 117]}, "centre's_charge_e": {"intrinsic": 1.4, "Bader": 3.07}, "dipole_moment_D": 0.38, "highest_filled_level_eV": -5.73, "orbital_gap_eV": 5.47, "zero_point_energy_kJ_per_mol": 976.2, "entropy_at_298_K_J_per_mol_K": 597, "strongest_harmonic_infrared_bands_[cm⁻¹,km/mol]": [[1021, 382], [1242, 207], [2971, 270], [2978, 337], [3010, 338]], "atoms_Å": "Si 0.000 0.000 0.000; C -3.877 -0.308 -1.594; C -2.842 0.015 -0.526; C -3.400 -0.281 0.858; C -1.537 -0.755 -0.769; H -4.107 -1.378 -1.593; H -3.514 -0.049 -2.592; H -4.810 0.235 -1.424; H -2.634 1.091 -0.579; H -2.668 -0.071 1.638; H -4.294 0.313 1.060; H -3.676 -1.337 0.936; H -1.372 -0.871 -1.846; H -1.647 -1.776 -0.383; C 1.306 -2.207 -1.097; N 1.242 -1.202 -0.068; C 2.520 -0.987 0.564; H 1.659 -3.161 -0.685; H 0.325 -2.383 -1.536; H 1.994 -1.932 -1.910; H 2.436 -0.238 1.352; H 3.286 -0.648 -0.148; H 2.889 -1.915 1.021; C 1.419 2.319 -0.429; N 0.304 1.492 -0.818; C -0.209 1.844 -2.115; H 1.779 2.039 0.562; H 1.131 3.379 -0.390; H 2.261 2.235 -1.131; H -1.067 1.229 -2.380; H -0.537 2.892 -2.133; H 0.545 1.727 -2.908; C 0.012 -0.557 2.719; N -0.096 0.423 1.669; C -0.563 1.698 2.147; H 0.357 -1.509 2.318; H 0.722 -0.234 3.492; H -0.953 -0.727 3.219; H -0.678 2.397 1.320; H -1.533 1.613 2.657; H 0.142 2.132 2.870"}}, {"species": "SiH(NMe2)3", "name": "tris(dimethylamino)silane (3DMAS)", "formula": "C6H19N3Si", "spin": "singlet", "starts_relaxed": {"by the learned potential": 32, "by DFT, until clearly higher": 3}, "in_PBE0-D3(BJ)": {"bonds_to_the_centre": [{"ligand": "H", "count": 1, "distances_Å": {"Si–H": 1.49}, "bond_order": 0.85, "relaxed_force_constant_N_per_m": 272, "ligand's_intrinsic_charge_e": -0.19}, {"ligand": "NMe2", "count": 3, "distances_Å": {"Si–N": 1.72}, "bond_order": 0.83, "relaxed_force_constant_N_per_m": 409, "ligand's_intrinsic_charge_e": -0.37}], "angles_degrees": {"H–Si–N": [104, 118], "N–Si–N": [106, 120]}, "centre's_charge_e": {"intrinsic": 1.27, "Bader": 3.05}, "dipole_moment_D": 0.65, "highest_filled_level_eV": -5.84, "orbital_gap_eV": 5.58, "zero_point_energy_kJ_per_mol": 676.4, "entropy_at_298_K_J_per_mol_K": 493, "strongest_harmonic_infrared_bands_[cm⁻¹,km/mol]": [[1024, 388], [1248, 169], [1331, 208], [2979, 543], [3016, 316]], "atoms_Å": "Si 0.000 0.000 0.000; H -1.024 0.821 -0.705; C -0.105 -2.627 0.868; N -0.744 -1.541 0.170; C -1.816 -1.969 -0.690; H -0.821 -3.164 1.503; H 0.692 -2.250 1.511; H 0.335 -3.361 0.178; H -1.476 -2.673 -1.464; H -2.604 -2.472 -0.115; H -2.267 -1.111 -1.192; C 1.424 1.523 1.830; N 0.462 0.478 1.583; C -0.320 0.158 2.751; H 0.942 2.440 2.196; H 2.155 1.215 2.589; H 1.965 1.768 0.916; H -1.063 -0.602 2.516; H -0.846 1.041 3.141; H 0.318 -0.223 3.560; C 1.340 0.556 -2.359; N 1.406 0.160 -0.977; C 2.662 -0.445 -0.613; H 2.116 1.296 -2.594; H 1.482 -0.294 -3.043; H 0.372 1.007 -2.580; H 2.868 -1.353 -1.198; H 3.498 0.248 -0.779; H 2.662 -0.717 0.443"}}, {"species": "Me2C=CH2", "name": "isobutene", "formula": "C4H8", "smiles": "C=C(C)C", "spin": "singlet"}], "run_times": ["search over shapes, conformers and spins, with the learned potential OrbMol-v2, 3 runs (12 to 41 atoms): 18 to 462 s each on 4 vCPUs (AMD EPYC, Intel Xeon).", "PBE0-D3(BJ) relaxations and vibrations, in the DFT code, 2 runs (29 to 41 atoms): 75 to 341 s each on 16 vCPUs (AMD EPYC).", "single points in four functionals, with PBE0's charges and bond orders, in the DFT code, 3 runs (29 to 41 atoms): 69 to 275 s each on 16 vCPUs (AMD EPYC).", "PBE0-D3(BJ) relaxations and vibrations, in the DFT code (12 atoms): 16 s on 4 vCPUs (AMD EPYC).", "single points in four functionals, with PBE0's charges and bond orders, in the DFT code (12 atoms): 53 s on 4 vCPUs (AMD EPYC).", "CCSD(T) in a triple-zeta basis, and MP2 in a quadruple-zeta one, in the DFT code, 3 runs (29 to 41 atoms): 32 to 97 s each on one H200.", "CCSD(T) in a triple-zeta basis, and MP2 in a quadruple-zeta one, in the DFT code (12 atoms): 16 s on 8 vCPUs (AMD EPYC).", "search for the saddle point, with the learned potential OrbMol-v2 (41 atoms): 1,694 s on 4 vCPUs (AMD EPYC).", "PBE0-D3(BJ) saddle search and vibrations, in the DFT code (41 atoms): 383 s on 16 vCPUs (AMD EPYC)."]}